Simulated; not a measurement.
{"formula": "Mg4Pt2Au", "space_group": "R-3m", "property": "orbital make-up of the electronic states", "method": {"name": "r²SCAN, with Löwdin's projections of the states", "program": "our DFT code", "known_error": "In our tests on 61 crystals, our DFT code and VASP agreed within 0.05 eV on a centre and 1 point on a share nine times in ten, but another choice of orbitals often changes a share by 10 to 60% of itself, and typically moves a centre by 0.1 eV, or by 0.3 for an early metal's d and 0.7 for a metal's p."}, "notes": ["Our DFT code projects the states on free atoms' orbitals, made orthogonal by Löwdin's method, and our own script averages over energy, so counts and shares are approximate.", "A shell's centre is the mean energy of the middle 80% of its filled states, over all its element's atoms, and its marks are the means around their 10% and 90% points. Its count includes its share of the bonds, so a formally empty shell has one too.", "Energies are from the Fermi level, and states are counted down to −12 eV. A shell may have gaps between its marks, so its centre is a mean and needn't be a level. Weight in a distant band can pull a mark far out, and the centre too.", "Densities of states are of both spins, and are converged to about 5%, except beside narrow peaks and in dips. Those at the Fermi level are averaged over about 0.1 eV, so beside a steep edge they take in its tail.", "These states are calculated without spin–orbit coupling, which would split Au 5d and Pt 5d."], "caution": "Some of these results are doubtful; see the notes after them.", "values": {"filled_shells": {"Pt 5d": {"electrons_per_atom": 9.5, "centre_eV": -3.14, "lower_mark_eV": -4.6, "upper_mark_eV": -2.2}, "Au 5d": {"electrons_per_atom": 9.8, "centre_eV": -5.15, "lower_mark_eV": -5.9, "upper_mark_eV": -3.0}}, "states_at_the_fermi_level_per_eV_per_atom": 0.36, "mean_states_per_eV_per_atom_in_ranges_from_the_fermi_level": {"−1.5 to 0 eV": 0.26, "−0.3 to 0 eV": 0.32, "0 to 0.3 eV": 0.35, "0 to 1.5 eV": 0.26}, "shares_at_the_fermi_level_percent": {"Pt 5d": 13, "Au 5d": 2, "the rest": 85}, "states_at_the_fermi_level_per_eV_per_atom_of_its_element": {"Pt 5d": 0.16, "Au 5d": 0.044}}, "structure": {"cell": {"a": 4.499, "c": 21.413}, "sites": [["Mg", "6c", 0, 0, 0.1302], ["Mg", "6c", 0, 0, 0.3844], ["Pt", "6c", 0, 0, 0.2544], ["Au", "3a", 0, 0, 0]], "relaxed_in": "r²SCAN", "starting_structure": "a calculated one from the Alexandria database"}, "ground_state": {"method": "r²SCAN", "program": "our DFT code", "energy_above_hull_meV_per_atom": 29, "magnetic_order": "none"}, "notes_on_the_results": {"notes": ["Within 1.5 eV of the Fermi level the density of states, per eV and atom and averaged over about 0.1 eV, is highest (0.36) at +0.05 eV. Within 1.5 eV of the Fermi level it is lowest (0.17) at −1.10 eV.", "The rest of the states lies in shells that aren't named, such as most elements' outer s, or in no orbital, as between the atoms. At the Fermi level it is so large that the named shells are a poor description. Most metals' empty p shells aren't projected on, so their neighbours' counts and shares take in part of that weight."]}, "run_times": {"this_property": ["Our DFT code, r²SCAN single point with density of states (7 atoms, 9×9×9 k-mesh, 17×17×17 k-mesh for the density of states): 14 s on 16 vCPUs (AMD EPYC)."]}}